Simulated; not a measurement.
{"formula": "Cs2TbDyS4", "space_group": "P-3m1", "property": "refractive index and optical absorption", "method": {"name": "r²SCAN+rVV10 by independent particles, moved to HSE06's gap, without excitons, local fields, phonons or spin–orbit coupling", "program": "our DFT code", "known_error": "We have no test with 4f electrons held in the core, and in our tests on 54 other crystals with direct gaps over 1.2 eV, it missed the refractive index measured below the gap by 3% on average."}, "notes": ["The 4f electrons of Tb and Dy are held in the core, so every transition from or to them is missing, and the real crystal can absorb light below these onsets.", "The onsets share the error of HSE06's gap. In our tests on six semiconductors with 4f electrons in the core, HSE06's gap was narrower than the measured one, mostly an edge of absorption, by 0.35 eV on average and by up to 0.6.", "The remaining notes are on the crystal's structure and ground state.", "Tb and Dy are calculated as trivalent, with their 4f electrons held in the core, so those moments and levels are left out. Their PAW files are pslibrary's, regenerated with an added f projector that was set by agreement with VASP.", "The gap in r²SCAN+rVV10 is usually too narrow, but the 4f levels that are left out, above all Pr's and Tb's, can really lie inside a wide gap, and make the real one narrower still."], "values": {"refractive_index_at_long_wavelengths": 2.18, "electronic_permittivity": 4.76, "refractive_index_at_589_nm": 2.28, "refractive_index_at_589_nm_by_polarisation": {"across c": 2.3, "along c": 2.23}, "birefringence_at_long_wavelengths": 0.054, "birefringence_at_589_nm": 0.067, "abbe_number": 16, "onset_of_direct_absorption_at_1_per_μm_eV": 3.71, "onset_above_band_gap_eV": 0.65, "onset_of_direct_absorption_at_10_per_μm_eV": 3.86, "direct_absorption_at_589_nm_per_μm": 0, "efficiency_of_an_ideal_solar_cell_0.5_μm_thick_by_direct_absorption_percent": 0.4}, "structure": {"cell": {"a": 4.062, "c": 16.014}, "sites": [["Cs", "2d", "1/3", "2/3", 0.2505], ["Tb", "1a", 0, 0, 0], ["Dy", "1b", 0, 0, 0.5], ["S", "2d", "1/3", "2/3", 0.5913], ["S", "2d", "1/3", "2/3", 0.9076]], "relaxed_in": "r²SCAN+rVV10", "starting_structure": "a calculated one from the Open Quantum Materials Database"}, "ground_state": {"method": "r²SCAN+rVV10", "program": "our DFT code", "energy_above_hull_meV_per_atom": 0, "magnetic_order_without_4f_moments": "none"}, "notes_on_the_results": {"notes": ["Every transition is moved up by 0.65 eV, which makes the least direct gap 3.71 eV, as in HSE06. The band gap in HSE06 is 3.06 eV, and without phonons nothing is absorbed between the two.", "The transition across r²SCAN+rVV10's least direct gap, at M, is allowed: its Kane energy 2|p|²/m is 2.52 eV, as a mean over polarisations (2.2 across c and 3.2 along c). That is summed over the 2 transitions within about 0.03 eV of the lowest.", "Up to 11 eV, the mean ε₂, smoothed by 0.1 eV, has peaks of 5.2 at 4.6 eV, 8.6 at 7.1 eV and 8.1 at 7.8 eV.", "Sunlight (AM1.5G) offers 1.5 mA/cm² above the band gap of 3.06 eV, of which a film 500 nm thick on a mirror, with no reflection at its front, absorbs 0.2 by direct transitions. With only the radiative loss of a perfect absorber with that gap, a film's efficiency would be 0.4%. With so indirect a gap a real film also absorbs with a phonon's help, as silicon does, and could be far more efficient."]}, "run_times": {"this_property": ["Our DFT code, HSE06 single point (8 atoms, 72 k-points): 53 s on 16 vCPUs (Intel Xeon).", "Our DFT code, r²SCAN+rVV10 single point with independent-particle optics (8 atoms, 98 k-points, 83 bands, k·p interpolation between the k-points): 23 s on 4 vCPUs (AMD EPYC).", "Our DFT code, r²SCAN+rVV10 single point with independent-particle optics (8 atoms, 98 k-points, 1 k-point for the optics, 28 empty bands): 17 s on 4 vCPUs (Intel Xeon).", "Together these used 17 vCPU-minutes."]}}